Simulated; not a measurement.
{"formula": "AgCrGeSe3", "space_group": "Cmcm", "property": "orbital make-up of the electronic states", "method": {"name": "r²SCAN, with Löwdin's projections of the states", "program": "our DFT code", "known_error": "In our tests on 61 crystals, our DFT code and VASP agreed within 0.05 eV on a centre and 1 point on a share nine times in ten, but another choice of orbitals often changes a share by 10 to 60% of itself, and typically moves a centre by 0.1 eV, or by 0.3 for an early metal's d and 0.7 for a metal's p."}, "notes": ["Our DFT code projects the states on free atoms' orbitals, made orthogonal by Löwdin's method, and our own script averages over energy, so counts and shares are approximate.", "A shell's centre is the mean energy of the middle 80% of its filled states, over all its element's atoms, and its marks are the means around their 10% and 90% points. Its count includes its share of the bonds, so a formally empty shell has one too.", "Energies are from the valence-band top, and states are counted down to −12 eV, or −17 for Cr 3d, Ge 4s, Ge 4p and Se 4p. A shell may have gaps between its marks, so its centre is a mean and needn't be a level. Weight in a distant band can pull a mark far out, and the centre too.", "The shares of the highest filled and the lowest empty state are means over any states that are degenerate with them. Those within 0.3 eV can differ, since a flatter band nearby can outweigh that state.", "The rest of the states lies in shells that aren't named, such as most elements' outer s, or in no orbital, as between the atoms. Most metals' empty p shells aren't projected on, so their neighbours' counts and shares take in part of that weight.", "These states are calculated without spin–orbit coupling, which would split Se 4p.", "The remaining notes are on the crystal's structure and ground state.", "r²SCAN can choose the wrong magnetic order, or give one to a crystal that really has none."], "caution": "The crystal's structure or ground state is in some doubt; see the notes after the results.", "structure": {"cell": {"a": 3.688, "b": 14.066, "c": 10.163}, "sites": [["Ag", "4c", 0, 0.3165, 0.25], ["Cr", "4a", 0, 0, 0], ["Ge", "4c", 0, 0.666, 0.25], ["Se", "4c", 0, 0.0408, 0.25], ["Se", "8f", 0, 0.3772, 0.0157]], "relaxed_in": "r²SCAN", "starting_structure": "a calculated one from the Open Quantum Materials Database"}, "values": {"filled_shells": {"Ag 4d": {"electrons_per_atom": 9.8, "centre_eV": -4.0, "lower_mark_eV": -4.9, "upper_mark_eV": -2.5}, "Cr 3d": {"electrons_per_atom": 4.7, "centre_eV": -2.12, "lower_mark_eV": -4.5, "upper_mark_eV": -0.8}, "Ge 4s": {"electrons_per_atom": 1.7, "centre_eV": -7.28, "lower_mark_eV": -11.1, "upper_mark_eV": -1.2}, "Ge 4p": {"electrons_per_atom": 2.2, "centre_eV": null, "lower_mark_eV": null, "upper_mark_eV": -1.1}, "Se 4p": {"electrons_per_atom": 4.6, "centre_eV": -2.82, "lower_mark_eV": -5.5, "upper_mark_eV": -0.7}}, "shares_within_0.3_eV_of_the_valence_band_top_percent": {"Se 4p": 64, "Cr 3d": 10, "Ge 4s": 8, "Ag 4d": 7, "Ge 4p": 7, "the rest": 3}, "shares_within_0.3_eV_of_the_conduction_band_bottom_percent": {"Cr 3d": 49, "Se 4p": 23, "Ge 4p": 12, "Ge 4s": 1, "Ag 4d": 1, "the rest": 14}, "shares_of_the_highest_filled_state_percent": {"Se 4p": 62, "Cr 3d": 10, "Ge 4s": 10, "Ag 4d": 8, "Ge 4p": 7, "the rest": 3}, "shares_of_the_lowest_empty_state_percent": {"Cr 3d": 65, "Se 4p": 14, "Ge 4p": 8, "Ag 4d": 1, "the rest": 12}}, "ground_state": {"method": "r²SCAN", "program": "our DFT code", "energy_above_hull_meV_per_atom": 75, "magnetic_order": "antiferromagnetic"}, "notes_on_the_results": {"notes": ["Part of Ge 4p lies far down, among the s bands, which pull its lower mark down to −11.3 eV, and can pull its centre too, which comes out at −4.02 eV, so neither is given as a value.", "The remaining notes are on the crystal's structure and ground state.", "Without a U, the gap in r²SCAN of a compound with moments on an open d shell can be several times too narrow."]}, "run_times": {"this_property": ["Our DFT code, r²SCAN single point with density of states (12 atoms, 192 k-points, 1,536-point k-mesh for the density of states, spin-polarised): 1.8 min on 16 vCPUs (AMD EPYC)."]}}